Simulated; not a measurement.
{"formula": "YInF6", "space_group": "Fm-3m", "property": "large polarons", "method": {"name": "r²SCAN, by Fröhlich's model and Feynman's solution of it, from the band masses, the Born charges and the vibrations at Γ", "program": "dft", "known_error": "In our tests on six simple semiconductors and halides, the electrons' coupling lay within 20% of the value that follows from measurements in five (listed by Devreese, arXiv:cond-mat/0004497) and was half of it in CuCl (whose measured phonon we took from memory), and holes, edges of d or f bands and compounds of Pb, Bi or Po weren't tested."}, "notes": ["Spin–orbit coupling is left out. Where an edge is made of the levels of In, other than s levels, it can change that carrier's mass severalfold, and the other values change with the mass.", "Masses are in electron masses, at the polar phonons' energy from each band edge, and α is the Fröhlich coupling. The model leaves out short-range forces, which can trap a carrier whatever its α.", "The remaining notes are on the crystal's structure and ground state.", "The gap of a halide in r²SCAN is typically 25 to 35% too narrow, by our tests."], "caution": "Some of these results are doubtful; see the notes after them.", "values": {"electron_frohlich_coupling": null, "electron_polaron_binding_meV": null, "electron_polaron_mass_m_e": null, "hole_frohlich_coupling": null, "hole_polaron_binding_meV": null, "hole_polaron_mass_m_e": null, "mean_longitudinal_polar_phonon_meV": null}, "structure": {"cell": {"a": 8.488}, "sites": [["Y", "4a", 0, 0, 0], ["In", "4b", 0.5, 0.5, 0.5], ["F", "24e", 0.2558, 0, 0]], "relaxed_in": "r²SCAN", "starting_structure": "a calculated one from the Alexandria database"}, "ground_state": {"method": "r²SCAN", "program": "dft", "energy_above_hull_meV_per_atom": 53, "magnetic_order": "none"}, "notes_on_the_results": {"notes": ["A vibration at Γ is too near zero to tell whether the crystal would distort. It lies at 16i cm⁻¹, and its kinetic energy is 100% F.", "ε∞ is 1.94. What follows is for the undistorted crystal, and leaves out any vibration that stays imaginary with the long wave's own field. By the others, 1/ε∞ − 1/ε₀, as a mean over directions, is 0.335. The longitudinal polar modes that screen most lie between 27 and 74 meV. Of all this, only ε∞ counts as a value.", "Electrons, at Γ: the conductivity mass is 0.67, and α uses ⟨√m⟩² = 0.67. Summed over the polar modes, α is 4.82, and with a mean phonon of 46 meV the length √(ħ/2mω) is 11.1 Å. The polaron is bound by 240 meV, and its mass is 2.4. None of these numbers for the electrons counts as a value, since the crystal may distort.", "Holes, at Γ: the conductivity mass is 4.5, and α uses ⟨√m⟩² = 5.8, over 3 bands. Summed over the polar modes, α is 14.17, and with a mean phonon of 46 meV the length √(ħ/2mω) is 3.8 Å. The polaron is bound by 1120 meV, and its mass is 4600. With the band's anisotropy, the coupling is taken to add to the polaron's mass as α = 15.92 would in a round band. The bands' mixing, which is left out, would make the polaron heavier. By direction and band, the masses run from about 2.7 to 74 or more, so one mass stands for them only roughly. The polaron's binding and mass are unsure, since so strongly coupled a carrier may well trap itself and hop, which a large polaron's model doesn't describe. None of these numbers for the holes counts as a value, since the crystal may distort."]}, "run_times": {"this_property": ["r²SCAN DFPT Γ-point phonons, permittivity and Born charges with their ground state (8 atoms, 4×4×4 k-mesh, further k-points of its own for the field's response): 26 s on 4 vCPUs (AMD EPYC).", "r²SCAN single point with band energies (8 atoms, 4×4×4 k-mesh, bands at 49 k-points): 6 s on 4 vCPUs (AMD EPYC).", "Together these used 2.1 vCPU-minutes."]}}